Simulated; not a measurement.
{"formula": "KNaTlCl3", "space_group": "P2_1/m", "property": "relaxed structure and formation energy", "method": {"name": "r²SCAN+rVV10", "program": "our DFT code"}, "notes": ["A learned potential took the relaxation's first steps, and DFT finished it. No distortion of lower symmetry was looked for, except any that an order of spins or orbitals brings, so the crystal may be unstable against one.", "The values with spin–orbit coupling rest on a further run, with no atom moved. All the others leave it out. In our tests on six compounds, our DFT code and VASP differed by 0.01 eV per atom on average in the coupling's effect on the formation energy.", "The hull is built from a list of measured and predicted phases of these elements, in the same method. Most of those were relaxed by a learned potential and then loosely by DFT, which in a few left the potential's cell as it was.", "Without spin–orbit coupling, which lowers free atoms of Tl, Pb, Bi and Po, the cohesive energy is too high.", "A label such as Cl1 counts that element's sites, in the structure's order.", "The formation energy is relative to bcc K, bcc Na, hcp Tl and Cl₂ molecules.", "Our list of phases has no other structure of this formula, so none was compared.", "Without spin–orbit coupling, the gap in r²SCAN+rVV10 of a halide of Tl or Pb is typically about 10% too narrow.", "With spin–orbit coupling a gap in r²SCAN+rVV10 is usually too narrow, so it needn't be nearer the real one than the gap without."], "structure": {"cell": {"a": 9.114, "b": 4.231, "c": 9.862, "beta": 91.74}, "sites": [["K", "2e", 0.1388, 0.25, 0.173], ["Na", "2e", 0.1305, 0.25, 0.5879], ["Tl", "2e", 0.6134, 0.25, 0.1808], ["Cl", "2e", 0.1235, 0.25, 0.8543], ["Cl", "2e", 0.623, 0.25, 0.8919], ["Cl", "2e", 0.8324, 0.25, 0.5657]], "relaxed_in": "r²SCAN+rVV10", "before_relaxation": {"source": "a calculated one from the Alexandria database", "space_group": "P2_1/m", "cell": {"a": 9.407, "b": 4.388, "c": 10.13, "beta": 92.97}, "sites": [["K", "2e", 0.1456, 0.25, 0.1733], ["Na", "2e", 0.1218, 0.25, 0.5892], ["Tl", "2e", 0.624, 0.25, 0.1661], ["Cl", "2e", 0.1161, 0.25, 0.8524], ["Cl", "2e", 0.6176, 0.25, 0.8776], ["Cl", "2e", 0.8316, 0.25, 0.5519]]}}, "values": {"formation_energy_eV_per_atom": -1.786, "energy_above_hull_meV_per_atom": 98, "cohesive_energy_eV_per_atom": 3.18, "band_gap_eV": 4.22, "gap_is_direct": false, "least_direct_gap_eV": 4.24, "density_g_per_cm3": 3.26, "volume_Å3_per_atom": 31.68, "magnetic_order": "none", "formation_energy_with_spin_orbit_eV_per_atom": -1.758, "band_gap_with_spin_orbit_eV": 4.02, "least_direct_gap_with_spin_orbit_eV": 4.04, "dimensions_of_bonding": 3, "is_polar": false, "nearest_neighbours_Å": {"Na–Cl": 2.63, "Tl–Cl": 2.85, "K–Cl": 3.11}, "neighbours": {"K": "7 Cl at 3.11 to 3.34 Å", "Na": "4 Cl (3 at 2.63 and 1 at 2.72 Å) [NaCl₄, with angles of 91, 96, 107 and 126°]", "Tl": "5 Cl (1 at 2.85, 2 at 3.09 and 2 at 3.22 Å)", "Cl1": "1 Na at 2.63 Å, 3 K (1 at 3.14 and 2 at 3.20 Å) and 2 Tl at 3.22 Å", "Cl2": "3 Tl (1 at 2.85 and 2 at 3.09 Å) and 2 K at 3.11 Å", "Cl3": "3 Na (2 at 2.63 and 1 at 2.72 Å) and 2 K at 3.34 Å"}, "shortest_distances_of_other_pairs_Å": {"Na–Na": 3.59, "Na–Tl": 3.85}, "lowest_mixture_of_other_formulas": [{"formula": "KCl", "space_group": "Fm-3m", "share_of_atoms": 0.333, "formation_energy_eV_per_atom": -2.288, "structure_is_from": "the Materials Project"}, {"formula": "NaCl", "space_group": "Fm-3m", "share_of_atoms": 0.333, "formation_energy_eV_per_atom": -2.147, "structure_is_from": "the Materials Project"}, {"formula": "TlCl", "space_group": "Pm-3m", "share_of_atoms": 0.333, "formation_energy_eV_per_atom": -1.214, "structure_is_from": "the Materials Project"}], "energy_above_that_mixture_meV_per_atom": 98}, "notes_on_the_results": {"notes": ["Through its 4 Cl, Na shares edges with 2 Na, and corners with 2 Na (Na–Cl–Na 107°) and 2 Tl. Through its 5 Cl, Tl shares edges with 4 Tl, and corners with 2 Na. That count leaves out K.", "No moments survive from a start with parallel spins.", "The band gap is indirect, from Γ to the zone-boundary point k = (0, 0, 0.5). The least direct gap lies at the zone-boundary point k = (0, 0, 0.5). Here k is in the reciprocal axes of the conventional cell."], "on_the_method": {"known_error": "On compounds with a large volume per atom in our tests, it missed measured formation enthalpies by 0.06 eV per atom and volumes by 1.7% on average. Its competing phases and elements may have used any of our builds. Put on one zero, their energies agreed within 0.13 meV per atom in nine of ten, but about one magnetic run in fifty ended in another state."}}, "run_times": {"relaxation_and_ground_state": ["The learned potential PET-MAD, first guess at the structure, which DFT may not use (12 atoms): 10 s on 4 vCPUs (Intel Xeon).", "Our DFT code, r²SCAN+rVV10 single point, 2 runs (12 atoms): 8 s (16 k-points) and 19 s (24 k-points, spin-polarised) on 4 vCPUs (Intel Xeon).", "Our DFT code, r²SCAN+rVV10 relaxation, 2 runs (12 atoms): 11 s (24 k-points, 9 steps) and 15 s (108 k-points, 2 steps) on 16 vCPUs (Intel Xeon).", "Our DFT code, r²SCAN+rVV10 single point with band energies, 2 runs (12 atoms, 24 k-points): 5 s (bands at 27 k-points) and 9 s (bands at 72 k-points) on 16 vCPUs (Intel Xeon).", "Our DFT code, r²SCAN+rVV10 single point with band energies (12 atoms, 24 k-points, bands at 20 k-points): 12 s on 4 vCPUs (Intel Xeon).", "Our DFT code, r²SCAN+rVV10+SOC single point with band energies, 2 runs (12 atoms, 16 k-points): 8 s (bands at 12 k-points) and 30 s (with a search for the band edges over many further k-points) on 16 vCPUs (Intel Xeon).", "Together these used 24 vCPU-minutes."]}}